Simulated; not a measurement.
{"formula": "ZnBeSe2", "space_group": "I-42d", "property": "second-order optical susceptibility", "method": {"name": "r²SCAN perturbation theory to third order, for the electrons at low frequency with the ions held", "program": "The DFT code, with our own scripts for the figures over directions", "known_error": "In our tests on 17 crystals with gaps over 1.5 eV in r²SCAN, a main entry was typically 15% from the one measured with infrared light and at worst 3 times it, in NaNO₂, and small entries were far rougher."}, "notes": ["The response has local fields but no excitons, and keeps r²SCAN's own gap, which is about 3.2 eV on its k-mesh, though a mesh can miss the band edges.", "d is half of χ⁽²⁾, in Voigt's notation with x, y and z along a, b and c. Symmetry, and Kleinman's at low frequency, gives the entries that aren't listed, and all change sign in the inverted crystal.", "A powder's d is Kurtz and Perry's root mean square over orientations, which ignores phase matching. The largest d is a size, without its sign.", "Miller's ratio is the powder's d over the cube of the mean linear susceptibility.", "A direction in square brackets is a lattice vector's.", "The remaining notes are on the crystal's structure and ground state.", "The gap in r²SCAN is typically 20 to 30% too narrow, by our tests."], "values": {"powder_d_pm_per_V": 9.29, "largest_d_with_pump_and_harmonic_polarised_alike_pm_per_V": 12.7, "light_polarised_for_that_d": "along [221]", "d_pm_per_V": {"d14": 11.0}, "refractive_indices_for_light_polarised": {"across c": 2.46, "along c": 2.427}, "miller_ratio_pm_per_V": 0.074}, "structure": {"cell": {"a": 5.434, "c": 10.711}, "sites": [["Zn", "4a", 0, 0, 0], ["Be", "4b", 0, 0, 0.5], ["Se", "8d", 0.2815, 0.25, 0.125]], "relaxed_in": "r²SCAN", "starting_structure": "a calculated one, made by putting other elements into a structure from the Materials Project or the Crystallography Open Database and relaxing it with the learned potential PET-OMat"}, "ground_state": {"method": "r²SCAN", "program": "dft", "energy_above_hull_meV_per_atom": 10, "magnetic_order": "none"}, "run_times": {"this_property": ["r²SCAN DFPT Raman tensors and χ⁽²⁾ with their ground state (8 atoms, 3×3×3 k-mesh, 7×7×7 k-mesh for the density and further k-points of its own for the field's response): 37 s on 16 vCPUs (AMD EPYC)."]}}